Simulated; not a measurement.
{"formula": "NaI", "space_group": "Fm-3m", "property": "the optical frequencies, with the atoms that move in each", "method": {"name": "lattice dynamics at Γ, starting from the crystal as relaxed in revPBE", "program": "our DFT code", "run_in": "revPBE", "as_run": ["Our DFT code calculated the vibrations at Γ by perturbation theory in revPBE, for the relaxed crystal."], "in_general": "The harmonic frequencies at the zone centre of the primitive cell are calculated in the ground state's own method and magnetic order, for a metal or an insulator. They leave out the longitudinal shift, anharmonicity and the rest of the zone, so they can't show that a crystal is stable. Against 15 or more crystals' measurements, r²SCAN's and HSE06's highest frequency was typically 2 or 3% off, more if soft. Our DFT code gives the force constants, or VASP the forces on displaced atoms, from which our own scripts take them. The scripts impose the crystal's symmetry and the acoustic sum rule, and find the modes."}, "notes": ["Our DFT code calculated the vibrations at Γ by perturbation theory in revPBE, for the relaxed crystal."], "values": {"lowest_optical_vibration_at_Γ_in_cm⁻¹": 87, "highest_vibration_at_Γ_without_the_longitudinal_shift_in_cm⁻¹": 87}, "structure": {"cell": {"a": 6.683}, "sites": [["Na", "4a", 0, 0, 0], ["I", "4b", 0.5, 0.5, 0.5]], "relaxed_in": "revPBE", "starting_structure": "a measured one from the Crystallography Open Database"}, "notes_on_the_results": {"notes": ["Optical vibrations at Γ in cm⁻¹: 87 (×3). Its kinetic energy is 85% Na and 15% I. In a polar crystal these are the transverse frequencies.", "Each element's frequency in cm⁻¹, if one of its atoms moved in every primitive cell, all in step, with the other atoms held, as a root mean square over sites and directions: Na 80 and I 34. The root mean square of all the frequencies at Γ, with the three acoustic ones as zero, is 62 cm⁻¹."]}, "run_times": {"this_calculation": ["Our DFT code, revPBE DFPT Γ-point phonons with their ground state (2 atoms, 5×5×5 k-mesh): 7 s on 4 vCPUs (Intel Xeon)."]}}